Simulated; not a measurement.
{"formula": "RbUReO6", "space_group": "Imm2", "property": "magnetic ground state among collinear orders", "method": {"name": "r²SCAN+U (U = 1 eV on uranium)", "program": "dft", "known_error": "On oxides and halides of Ce and uranium we have tested it on only two measured magnets, which are too few to give its error."}, "notes": ["The moments are spins alone, and a site's is that within a sphere whose radius is about 0.4 of its atom's shortest bond.", "A label such as O4 counts that element's sites, in the structure's order.", "The values with spin–orbit coupling rest on a further run, with no atom moved and the spins started along c. All the others leave it out. A small change in an actinide's spin doesn't show that the coupling matters little.", "The moments on uranium are the spins alone, without the orbital moment, which opposes the spin and is usually as large or larger. The real moments on uranium, and their order, may be quite different, or they may vanish.", "The ground state's band edges weren't searched for again with spin–orbit coupling, so its gap with that may be too wide. The ground state's two gaps alone don't show whether spin–orbit coupling has inverted the bands.", "In our tests on UO₂, CeO₂ and CeF₃, the gap in r²SCAN+U was about 1 to 3 eV too narrow (against the measured gaps in Chen and Kaltsoyannis, J. Phys. Chem. C 126, 11426, 2022; Lukens et al., Chemical Science, 2023; and Itoh et al., Journal of Luminescence, 2009)."], "caution": "Some of these results are doubtful; see the notes after them.", "structure": {"cell": {"a": 7.364, "b": 7.801, "c": 10.659}, "sites": [["Rb", "2a", 0, 0, 0], ["Rb", "2b", 0, 0.5, 0.1998], ["U", "4d", 0, 0.25, 0.5791], ["Re", "4c", 0.2506, 0, 0.3288], ["O", "2a", 0, 0, 0.2931], ["O", "2a", 0, 0, 0.6568], ["O", "2b", 0, 0.5, 0.4993], ["O", "2b", 0, 0.5, 0.861], ["O", "8e", 0.215, 0.173, 0.4508], ["O", "8e", 0.2173, 0.3283, 0.7037]], "relaxed_in": "r²SCAN+U (U = 1 eV on uranium)", "starting_structure": "a calculated one from the Alexandria database"}, "values": {"magnetic_order": "antiferromagnetic", "kind_of_order_is_decided_in_this_method": true, "net_moment_μB_per_formula_unit": 0.0, "site_moments_μB": {"U": [0.95, -0.95], "Re": [0.27, -0.27], "O4": [0.06, -0.06], "O3": [0.06, -0.06], "O5": [0.04, -0.04, 0.0]}, "with_spin_orbit": {"sizes_of_spin_moments_μB": {"U": 0.87, "Re": 0.24}}, "without_it_on_the_same_k_points": {"sizes_of_spin_moments_μB": {"U": 0.95, "Re": 0.27}}, "list_of_orders": [{"order": "the ground state's order (spins opposed in half of the U–U pairs at 3.91 Å and half at 6.47 Å)", "energy_meV_per_magnetic_atom": -9.1}, {"order": "spins opposed in all of the U–U pairs at 3.91 Å and all at 6.47 Å", "energy_meV_per_magnetic_atom": -3.9}, {"order": "parallel spins", "energy_meV_per_magnetic_atom": 0}, {"order": "spins opposed in all of the U–U pairs at 3.91 Å and none at 6.47 Å", "energy_meV_per_magnetic_atom": 11.0}]}, "ground_state": {"method": "r²SCAN+U", "program": "dft", "energy_above_hull_meV_per_atom": 117}, "notes_on_the_results": {"notes": ["By their coarse meshes of k-points, the list's energies can be several meV off.", "The crystal's relaxation began in space group Imma with 18 atoms in the primitive cell, and didn't keep that symmetry.", "Spins are opposed in half of the U–U pairs at 3.90 Å. The spins form (1 −1 0) layers 2.7 Å apart, two up and two down. The pairs that O bridges at over 140° are Re–O–Re at 3.67 Å (159°), all parallel; and Re–O–Re at 3.69 Å (157°), all opposed.", "This is the lowest state found from 12 collinear starts. The list's distances and energies, per U, are from rougher runs with fewer k-points, on the structure relaxed from parallel spins. With the two compared states relaxed and with the full k-points, this state lies 18.1 meV per U below parallel spins. The list leaves out further states, from +1.8 up.", "The electrons with a U may settle in several states, and this is the lowest that a search found in this cell."]}}